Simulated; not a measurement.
{"material": "Ga0.75Sc0.25N with Y on 16.7% of the cation sites, stress-free", "series": ["Wurtzites with 8 Y on cation sites, in a cell of 48 formula units, stress-free: the host changes", "Ga0.75Sc0.25N with 8 X on cation sites, in a cell of 48 formula units, stress-free: the element X changes", "Ga0.75Sc0.25N with n Y on cation sites, in a cell of 48 formula units, stress-free: the number n changes"], "method": "Plane-wave PAW DFT in our DFT code, with static nuclei, in a neutral periodic cell of 48 formula units, Ga28Sc12Y8N48. Structures were searched with the learned potential PET-MAD, which also proposed the steps, and relaxed on r²SCAN+rVV10's forces at the k-point (¼, ¼, ¼). Values in r²SCAN, PBEsol and LDA are each relaxed again in that functional, on its own lattice, and HSE06's are single points on the r²SCAN+rVV10 structures. Energies, gaps and charges are taken on four k-points that include Γ, after a search for lower electronic states, which also tries spin in the main method, and in the others if the gap is narrow. A gap is between the last filled and the first empty level there, a defect's included. The smooth cutoff is centred at 570 eV, or 510 eV in HSE06. The cell's size and c/a are free, and it keeps its hexagonal shape. The cations are in one fixed quasi-random arrangement. Coordinations are Hoppe's effective ones, with their weighted bond lengths. The dopants' and vacancies' sites aren't searched again in the reversed state, so it can differ in energy. Uniform reversal is a climbing elastic band on which the columns of atoms along c are held in step. The atoms are otherwise free. A barrier is its top over the starting state. That top wasn't tested for a second unstable direction, so a lower way may lie beside it. The polarisation is half the charge that a reversal moves along c, by Berry phases. Those phases, and the images' and the reversed state's energies, are at (¼, ¼, ¼). The steepest slope is the field along c at which the band's own path would run downhill throughout. Nothing is relaxed in a field, so it only estimates the intrinsic coercive field. Real films switch by nuclei and moving walls, at lower fields. The free path holds no atoms, and its barrier depends on the cell's size. It was searched with PET-MAD, on which its way between the saddles rests. The other methods have only the saddle that is highest in the main one.", "known_errors": ["The checks against measurements give mean differences, for r²SCAN+rVV10 unless another method is named. Our marks were set beforehand. A value's is in brackets, and changes between compositions or stresses have to be within 50% of their size, with 80% going the right way.", "The polarisation, against the remanent one of AlScN, AlBN, AlYN, AlGdN, GaScN and ZnMgO films: 7% off on 15 values (mark 10%); the changes are 37% off; 6 of 6 go the right way. This met our marks.", "The steepest slope of a uniform reversal's energy against its polarisation, in stress-free cells, against alloy films' coercive fields: 4.0 times as large on 9 values (mark 50%). This missed our marks. In clamped AlScN it's 6 times. Films switch by nuclei and moving walls.", "That slope's relative changes, against those of coercive fields: the changes are 39% off; 12 of 14 go the right way. This met our marks.", "Barriers have no measured values. Other dopants weren't checked, nor the effects of vacancies.", "VASP's r²SCAN+rVV10 differs by 1% on 6 barriers (of 228 meV per formula unit on average).", "In undoped crystals, on 24 barriers (of 409 meV per formula unit on average), the differences from the RPA are 3% for r²SCAN+rVV10, 4% for r²SCAN, 8% for PBEsol, 4% for LDA and 2% for HSE06.", "The free path is searched twice, the second time harder, and the lower sound one is kept. ", "Our DFT code warns that the Berry phases' mesh is coarse, but 2×2×4 k-points changed 7 polarisations by 0.2% at most.", "Another quasi-random arrangement of the dopants changed 12 uniform barriers by 4% on average, and 19 meV per formula unit at most."], "starting_state": {"r²SCAN+rVV10": {"a_A": 3.392, "c_A": 5.195, "c_over_a": 1.531, "mean_u": 0.3953, "least_and_most_buckling_of_a_column_A": [0.36, 0.67], "volume_per_cation_site_A3": 25.88, "by_element": {"Ga": {"coordination": 3.9, "bond_A": 1.969, "bader_charge_e": 1.62}, "Y": {"coordination": 4.1, "bond_A": 2.225, "bader_charge_e": 1.99}, "Sc": {"coordination": 4.0, "bond_A": 2.096, "bader_charge_e": 1.89}, "N": {"coordination": 3.7, "bond_A": 2.019, "bader_charge_e": -1.75}}}, "gap_eV": {"r²SCAN+rVV10": 2.58, "HSE06": 3.37}}, "uniform_reversal": {"by the layered hexagonal structure": {"motion": "Each buckled layer flattens, and buckles the other way.", "barrier_meV_per_formula_unit": {"r²SCAN+rVV10": 164.7, "r²SCAN": 174.2, "PBEsol": 143.1, "LDA": 143.6, "HSE06": 170.5}, "polarisation_uC_per_cm2": {"r²SCAN+rVV10": 103.2, "r²SCAN": 103.8, "PBEsol": 103.2, "LDA": 104.2}, "steepest_slope_as_a_field_there_and_back_MV_per_cm": {"r²SCAN+rVV10": [16.4, 17.3], "r²SCAN": [16.8, 17.9], "PBEsol": [13.8, 14.8], "LDA": [14.7, 15.6]}, "reversed_state's_energy_meV_per_formula_unit": {"r²SCAN+rVV10": -3.3, "r²SCAN": -3.5, "PBEsol": -3.3, "LDA": -3.3}, "r²SCAN+rVV10": {"anions'_mean_travel_against_the_cations_A": 1.095, "effective_charge_of_an_anion_over_that_travel_e": -3.04, "images": {"charge_switched_uC_per_cm2": [0.0, 6.3, 15.0, 27.2, 45.6, 72.3, 104.3, 137.7, 163.6, 180.9, 192.3, 200.4, 206.3], "energy_meV_per_formula_unit": [0.0, 6.3, 25.8, 58.0, 100.8, 144.5, 164.0, 142.4, 97.3, 55.0, 23.1, 3.3, -3.3], "largest_force_left_eV_per_A": 0.04}}, "top": {"r²SCAN+rVV10": {"a_A": 3.53, "c_A": 4.644, "c_over_a": 1.316, "mean_u": 0.5014, "least_and_most_buckling_of_a_column_A": [-0.02, 0.01], "volume_per_cation_site_A3": 25.05, "by_element": {"Ga": {"coordination": 3.8, "bond_A": 2.006, "bader_charge_e": 1.63}, "Y": {"coordination": 4.7, "bond_A": 2.253, "bader_charge_e": 1.98}, "Sc": {"coordination": 4.6, "bond_A": 2.136, "bader_charge_e": 1.9}, "N": {"coordination": 4.0, "bond_A": 2.066, "bader_charge_e": -1.76}}}, "gap_eV": {"r²SCAN+rVV10": 1.7, "HSE06": 2.42}}}}, "lowest_free_path_found": {"search": "PET-MAD relaxed 10 paths, towards 1 reversed state. The one that was kept, by its r²SCAN+rVV10 top, began as the route by the layered hexagonal structure, taken by single columns. It has 19 high summits in PET-MAD, of which r²SCAN+rVV10 refined 1.", "barrier_meV_per_formula_unit": {"r²SCAN+rVV10": 60.6, "r²SCAN": 58.0, "PBEsol": 55.7, "LDA": 58.4, "HSE06": 56.3}, "r²SCAN+rVV10": {"barrier_eV_per_cell": 2.91, "barrier_over_the_lowest_uniform_one": 0.37, "columns_at_the_top": {"under a fifth of the way": 10, "on their way": 1, "over four fifths of the way": 13}}, "top": {"r²SCAN+rVV10": {"a_A": 3.42, "c_A": 5.165, "c_over_a": 1.51, "mean_u": 0.5182, "least_and_most_buckling_of_a_column_A": [-0.66, 0.65], "volume_per_cation_site_A3": 26.15, "by_element": {"Ga": {"coordination": 3.9, "bond_A": 1.965, "bader_charge_e": 1.62}, "Y": {"coordination": 4.2, "bond_A": 2.239, "bader_charge_e": 2.0}, "Sc": {"coordination": 4.0, "bond_A": 2.096, "bader_charge_e": 1.89}, "N": {"coordination": 3.7, "bond_A": 2.017, "bader_charge_e": -1.75}}}, "gap_eV": {"r²SCAN+rVV10": 2.28, "HSE06": 3.03}}}, "changes": {"from": "GaN with Sc on 25% of the cation sites, stress-free", "the barrier to uniform reversal by the layered hexagonal structure, in meV per formula unit": {"r²SCAN+rVV10": -103.5, "r²SCAN": -104.6, "PBEsol": -105.2, "LDA": -108.5, "HSE06": -105.6, "methods_agree_on_the_sign": "yes"}, "the barrier on the lowest free path found, in meV per formula unit": {"r²SCAN+rVV10": -34.8, "r²SCAN": -32.7, "PBEsol": -33.0, "LDA": -36.0, "HSE06": -31.8, "methods_agree_on_the_sign": "yes"}, "the polarisation that reverses by the layered hexagonal structure, in μC/cm²": {"r²SCAN+rVV10": -18.2, "r²SCAN": -17.3, "PBEsol": -18.3, "LDA": -19.5, "methods_agree_on_the_sign": "yes"}}, "r²SCAN+rVV10_structure_at_the_top_by_the_layered_hexagonal_structure": {"cell_A": [[10.589, 0.0, 0.0], [0.0, 12.227, 0.0], [0.0, 0.0, 9.289]], "fractional_positions": {"Ga": "0.9993 0.0019 0.9796; 0.1645 0.2449 0.9735; 0.9993 0.1588 0.2207; 0.1750 0.4107 0.2194; 0.0000 0.9997 0.4672; 0.9982 0.1545 0.7241; 0.0015 0.4974 0.9811; 0.1639 0.9227 0.2192; 0.0063 0.5032 0.4684; 0.1671 0.7558 0.4709; 0.0008 0.6781 0.7280; 0.1603 0.9197 0.7254; 0.3386 0.1665 0.2195; 0.4957 0.4087 0.2273; 0.5091 0.2502 0.4762; 0.3335 0.5019 0.9729; 0.4959 0.7543 0.9771; 0.4967 0.9213 0.2155; 0.4901 0.7493 0.4696; 0.4943 0.9204 0.7326; 0.8457 0.2433 0.9811; 0.6688 0.1666 0.2129; 0.8334 0.2437 0.4655; 0.6740 0.1621 0.7379; 0.8320 0.7568 0.9777; 0.8335 0.9235 0.2217; 0.6637 0.4942 0.4675; 0.8402 0.9239 0.7296", "Y": "0.1658 0.2443 0.4644; 0.1645 0.4207 0.7331; 0.0019 0.6661 0.2197; 0.6618 0.0079 0.4743; 0.8410 0.4068 0.7181; 0.6649 0.4957 0.9832; 0.8361 0.7554 0.4782; 0.6611 0.6736 0.7267", "Sc": "0.1610 0.7568 0.9677; 0.3259 0.9995 0.9762; 0.5005 0.2484 0.9760; 0.3319 0.9929 0.4706; 0.3366 0.1623 0.7256; 0.5010 0.4100 0.7152; 0.3335 0.6710 0.2182; 0.3351 0.5026 0.4666; 0.3284 0.6750 0.7210; 0.6710 0.9976 0.9758; 0.8407 0.4043 0.2292; 0.6562 0.6737 0.2254", "N": "0.0002 0.9982 0.2197; 0.1732 0.2451 0.2135; 0.9861 0.1568 0.4594; 0.1618 0.4239 0.4700; 0.0014 0.9990 0.7283; 0.1535 0.2356 0.7272; 0.0036 0.1632 0.9875; 0.1696 0.4173 0.9817; 0.0143 0.4848 0.2223; 0.1743 0.7661 0.2128; 0.0165 0.6638 0.4766; 0.1552 0.9149 0.4709; 0.9980 0.5241 0.7283; 0.1576 0.7614 0.7301; 0.9893 0.6643 0.9741; 0.1551 0.9247 0.9750; 0.3309 0.0049 0.2232; 0.5009 0.2462 0.2183; 0.3570 0.1638 0.4805; 0.5060 0.4091 0.4742; 0.3279 0.9929 0.7252; 0.5152 0.2387 0.7348; 0.3265 0.1691 0.9663; 0.4804 0.4141 0.9694; 0.3370 0.4923 0.2296; 0.4938 0.7640 0.2183; 0.3268 0.6761 0.4693; 0.4916 0.9030 0.4707; 0.3428 0.5078 0.7115; 0.4873 0.7670 0.7298; 0.3351 0.6635 0.9734; 0.4962 0.9127 0.9786; 0.6634 0.0026 0.2181; 0.8360 0.2361 0.2258; 0.6692 0.1857 0.4690; 0.8390 0.4171 0.4663; 0.6653 0.9981 0.7343; 0.8388 0.2242 0.7226; 0.6830 0.1705 0.9818; 0.8510 0.4036 0.9810; 0.6590 0.4914 0.2273; 0.8224 0.7647 0.2249; 0.6472 0.6588 0.4679; 0.8445 0.9300 0.4742; 0.6637 0.4942 0.7247; 0.8452 0.7653 0.7316; 0.6644 0.6808 0.9822; 0.8431 0.9169 0.9782"}}, "run_times": ["one route's r²SCAN+rVV10 relaxations and elastic bands in our DFT code, with starts and steps from PET-MAD (96 atoms): 554 s on 8 vCPUs (AMD EPYC).", "a search for paths with PET-MAD, and its r²SCAN+rVV10 saddles in our DFT code, 2 runs (96 atoms): 3,992 to 12,213 s each on 8 vCPUs (AMD EPYC, Intel Xeon).", "r²SCAN+rVV10 single points in our DFT code, with a search for lower electronic states and Bader charges (96 atoms): 1,186 s on 8 vCPUs (Intel Xeon).", "the phases, bands and saddle relaxed again in r²SCAN, in our DFT code, with steps from PET-MAD (96 atoms): 620 s on 8 vCPUs (Intel Xeon).", "r²SCAN single points in our DFT code, with a search for lower electronic states (96 atoms): 431 s on 8 vCPUs (Intel Xeon).", "the phases, bands and saddle relaxed again in PBEsol, in our DFT code, with steps from PET-MAD (96 atoms): 477 s on 8 vCPUs (Intel Xeon).", "PBEsol single points in our DFT code, with a search for lower electronic states (96 atoms): 125 s on 8 vCPUs (Intel Xeon).", "the phases, bands and saddle relaxed again in LDA, in our DFT code, with steps from PET-MAD (96 atoms): 406 s on 8 vCPUs (Intel Xeon).", "LDA single points in our DFT code, with a search for lower electronic states (96 atoms): 349 s on 8 vCPUs (Intel Xeon).", "HSE06 single points in our DFT code, with a search for lower electronic states (96 atoms): 1,741 s on 16 vCPUs (AMD EPYC).", "r²SCAN+rVV10 single points in our DFT code, with a search for lower electronic states and Berry phases (96 atoms): 3,548 s on 8 vCPUs (Intel Xeon).", "r²SCAN single points in our DFT code, with a search for lower electronic states and Berry phases (96 atoms): 551 s on 8 vCPUs (Intel Xeon).", "PBEsol single points in our DFT code, with a search for lower electronic states and Berry phases (96 atoms): 163 s on 8 vCPUs (Intel Xeon).", "LDA single points in our DFT code, with a search for lower electronic states and Berry phases (96 atoms): 222 s on 8 vCPUs (Intel Xeon)."]}